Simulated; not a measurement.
{"formula": "BiMgF5", "space_group": "C2/c", "property": "band gap", "method": {"name": "HSE06, without phonons or spin–orbit coupling, but for the values that name the coupling", "program": "dft", "known_error": "In our tests on 56 compounds of Tl, Pb or Bi, HSE06 without spin–orbit coupling missed the measured gap by 0.5 eV on average, and was usually too wide."}, "notes": ["The change that spin–orbit coupling makes to the gap is from HSE06 made self-consistent with it.", "In our tests on 16 gaps under 4 eV, HSE06 with the coupling was 0.2 eV narrower than measured on average, and it can be 1 eV narrower in an ionic crystal.", "Coordinates of k are in the reciprocal axes of the conventional cell."], "caution": "The crystal's structure or ground state is in some doubt; see the notes after the results.", "structure": {"cell": {"a": 9.099, "b": 6.634, "c": 7.668, "beta": 114.81}, "sites": [["Bi", "4e", 0, 0.4455, 0.25], ["Mg", "4a", 0, 0, 0], ["F", "4e", 0, 0.0831, 0.25], ["F", "8f", 0.002, 0.3018, 0.9577], ["F", "8f", 0.2353, 0.006, 0.6182]], "relaxed_in": "r²SCAN", "starting_structure": "a calculated one from the Alexandria database"}, "values": {"band_gap_eV": 6.46, "gap_type": "indirect", "valence_top_at": "Γ", "conduction_bottom_at": "zone-boundary point k = (0.5, 0.5, 0)", "least_direct_gap_eV": 6.64, "least_direct_gap_at": "zone-boundary point k = (0.5, 0.5, 0)", "band_gap_with_spin_orbit_eV": 5.63, "least_direct_gap_with_spin_orbit_eV": 5.81}, "ground_state": {"method": "r²SCAN", "program": "dft", "energy_above_hull_meV_per_atom": 61, "band_gap_eV": 5.57, "band_gap_with_spin_orbit_eV": 4.73, "magnetic_order": "none"}, "notes_on_the_results": {"notes": ["The remaining notes are on the crystal's structure and ground state.", "Learned potentials relaxed some other structures of this formula and put them higher, and DFT didn't calculate them, so one may still be lower."]}, "run_times": {"this_property": ["HSE06 single point with band energies, 2 runs (14 atoms): 9 s (18 k-points, bands at 1 k-point) and 22 s (30 k-points, bands at 4 k-points) on 16 vCPUs (AMD EPYC).", "HSE06+SOC single point with band energies (14 atoms, 18 k-points, bands at 1 k-point): 70 s on 16 vCPUs (AMD EPYC).", "Together these used 27 vCPU-minutes."]}}